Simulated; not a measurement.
{"series": "On the (10-14) face of a dichloride of the CdCl₂ type, a metal atom takes 2 Me₂amd in exchange for the surface's halide", "what_changes": "the compound", "about": "These values are gathered from the members' own records, and the series may have further members that aren't given here. A pair of members is compared in the methods that have both. The methods disagree on it if two put it in opposite orders, each by more than any stated margin, and it's otherwise too close to tell if one is within that margin. Signs are counted likewise. A percentage is null where the mean size is within the margin. Agreement between methods doesn't show that they're right.", "quantities": [{"quantity": "the energy to take up the last ligand from its acid, in eV", "methods_and_checks": ["A model of a step in thermal atomic layer etching. Materials and reagents are varied systematically, so this pair needn't be a known or workable etch. Each value is the energy of its equation's right side less the left, so a large positive one is a very unfavourable step. What isn't in square brackets is a gas. Each gas is the one written molecule, though some would condense or form dimers, as those of Al and Ga do strongly. Plane-wave PAW DFT, with no zero-point terms. Learned potentials proposed the structures, r²SCAN+rVV10 converged them, and any other method is a single point on those. RPBE has no dispersion term, so can put a state that dispersion binds, as it does a large adsorbed molecule, far too high. This sort missed our check against the temperatures at which chlorosilanes and TiCl₄ begin to etch fluoride powders, which tests only an order. Over 17 cases, the energy of an atom's whole removal from one flat face in r²SCAN+rVV10 put 28 of 38 like pairs (74%) in the measured order, where the mark was 75% and chance gives 50%. Those cases rest on seven slabs, and no other ligand or sort of surface was tested. With two or more ligands on the atom, one search alone can miss a far lower form. "], "members": [{"member": "CoCl₂", "note": "[Co with 1 Me₂amd] + H(Me₂amd) → [Co with 2 Me₂amd] + HCl. In r²SCAN+rVV10 another spin of the surface lies within 0.3 eV, which the other methods didn't calculate and may prefer. Me₂amd is N,N'-dimethylacetamidinate. HSE06-D3(BJ), RPBE and rev-vdW-DF2 are less sure here.", "r²SCAN+rVV10": 0.41, "HSE06-D3(BJ)": 0.54, "rev-vdW-DF2": 0.35, "RPBE": 1.3}, {"member": "MgCl₂", "note": "[Mg with 1 Me₂amd] + H(Me₂amd) → [Mg with 2 Me₂amd] + HCl. Me₂amd is N,N'-dimethylacetamidinate.", "r²SCAN+rVV10": 0.49, "HSE06-D3(BJ)": 0.53, "rev-vdW-DF2": 0.46, "RPBE": 1.21, "ωB97M-V": 0.42}, {"member": "MnCl₂", "note": "[Mn with 1 Me₂amd] + H(Me₂amd) → [Mn with 2 Me₂amd] + HCl. Me₂amd is N,N'-dimethylacetamidinate.", "r²SCAN+rVV10": 0.55, "HSE06-D3(BJ)": 0.62, "rev-vdW-DF2": 0.51, "RPBE": 1.3, "ωB97M-V": 0.49}, {"member": "NiCl₂", "note": "[Ni with 1 Me₂amd] + H(Me₂amd) → [Ni with 2 Me₂amd] + HCl. Me₂amd is N,N'-dimethylacetamidinate. RPBE and rev-vdW-DF2 are less sure here.", "r²SCAN+rVV10": 0.29, "HSE06-D3(BJ)": 0.41, "rev-vdW-DF2": 0.23, "RPBE": 1.2}], "agreement": {"margin": 0.03, "all methods but RPBE": {"on_each_member's_sign": {"agree": 4, "disagree": 0}, "on_each_pair's_order": {"agree": 5, "disagree": 0, "too_close_to_tell": 1}}, "all methods": {"on_each_member's_sign": {"agree": 4, "disagree": 0}, "on_each_pair's_order": {"agree": 3, "disagree": 1, "too_close_to_tell": 2}}, "HSE06-D3(BJ) against r²SCAN+rVV10": {"on_each_member's_sign": {"agree": 4, "disagree": 0}, "on_each_pair's_order": {"agree": 5, "disagree": 0, "too_close_to_tell": 1}, "mean_difference": 0.09, "mean_absolute_difference_as_percent_of_the_mean_size": 20.7, "mean_absolute_difference_in_changes_between_members_as_percent_of_their_mean_size": 37.2}, "rev-vdW-DF2 against r²SCAN+rVV10": {"on_each_member's_sign": {"agree": 4, "disagree": 0}, "on_each_pair's_order": {"agree": 6, "disagree": 0}, "mean_difference": -0.0475, "mean_absolute_difference_as_percent_of_the_mean_size": 10.9, "mean_absolute_difference_in_changes_between_members_as_percent_of_their_mean_size": 12.8}, "ωB97M-V against r²SCAN+rVV10": {"on_each_member's_sign": {"agree": 2, "disagree": 0}, "on_each_pair's_order": {"agree": 1, "disagree": 0}, "mean_difference": -0.065, "mean_absolute_difference_as_percent_of_the_mean_size": 12.5, "mean_absolute_difference_in_changes_between_members_as_percent_of_their_mean_size": 16.7}, "RPBE against r²SCAN+rVV10": {"on_each_member's_sign": {"agree": 4, "disagree": 0}, "on_each_pair's_order": {"agree": 3, "disagree": 1, "too_close_to_tell": 2}, "mean_difference": 0.818, "mean_absolute_difference_as_percent_of_the_mean_size": 187.9, "mean_absolute_difference_in_changes_between_members_as_percent_of_their_mean_size": 82.6}}}, {"quantity": "the energy for the atom to leave with its ligands, in eV", "methods_and_checks": ["A model of a step in thermal atomic layer etching. Materials and reagents are varied systematically, so this pair needn't be a known or workable etch. Each value is the energy of its equation's right side less the left, so a large positive one is a very unfavourable step. What isn't in square brackets is a gas. Each gas is the one written molecule, though some would condense or form dimers, as those of Al and Ga do strongly. Plane-wave PAW DFT, with no zero-point terms. Learned potentials proposed the structures, r²SCAN+rVV10 converged them, and any other method is a single point on those. RPBE has no dispersion term, so can put a state that dispersion binds, as it does a large adsorbed molecule, far too high. This sort missed our check against the temperatures at which chlorosilanes and TiCl₄ begin to etch fluoride powders, which tests only an order. Over 17 cases, the energy of an atom's whole removal from one flat face in r²SCAN+rVV10 put 28 of 38 like pairs (74%) in the measured order, where the mark was 75% and chance gives 50%. Those cases rest on seven slabs, and no other ligand or sort of surface was tested. With two or more ligands on the atom, one search alone can miss a far lower form. "], "members": [{"member": "CoCl₂", "note": "[Co with 2 Me₂amd] → [vacancy] + Co(Me₂amd)₂. In r²SCAN+rVV10 another spin of the surface lies within 0.3 eV, which the other methods didn't calculate and may prefer. In r²SCAN+rVV10 another spin of Co(Me₂amd)₂ lies within 0.3 eV, which the other methods didn't calculate and may prefer. The Co ion's spin changes, on which methods differ much. HSE06-D3(BJ), RPBE and rev-vdW-DF2 are less sure here.", "r²SCAN+rVV10": 2.88, "HSE06-D3(BJ)": 3.17, "rev-vdW-DF2": 1.73, "RPBE": -0.49}, {"member": "MgCl₂", "note": "[Mg with 2 Me₂amd] → [vacancy] + Mg(Me₂amd)₂.", "r²SCAN+rVV10": 3.06, "HSE06-D3(BJ)": 3.14, "rev-vdW-DF2": 2.79, "RPBE": 0.67, "ωB97M-V": 3.29}, {"member": "MnCl₂", "note": "[Mn with 2 Me₂amd] → [vacancy] + Mn(Me₂amd)₂.", "r²SCAN+rVV10": 2.86, "HSE06-D3(BJ)": 2.98, "rev-vdW-DF2": 2.4, "RPBE": 0.13, "ωB97M-V": 3.22}, {"member": "NiCl₂", "note": "[Ni with 2 Me₂amd] → [vacancy] + Ni(Me₂amd)₂. The Ni ion's spin changes, on which methods differ much. RPBE and rev-vdW-DF2 are less sure here.", "r²SCAN+rVV10": 3.41, "HSE06-D3(BJ)": 3.31, "rev-vdW-DF2": 2.45, "RPBE": 0.05}], "agreement": {"margin": 0.03, "all methods but RPBE": {"on_each_member's_sign": {"agree": 4, "disagree": 0}, "on_each_pair's_order": {"agree": 3, "disagree": 2, "too_close_to_tell": 1}}, "all methods": {"on_each_member's_sign": {"agree": 3, "disagree": 1}, "on_each_pair's_order": {"agree": 2, "disagree": 3, "too_close_to_tell": 1}}, "HSE06-D3(BJ) against r²SCAN+rVV10": {"on_each_member's_sign": {"agree": 4, "disagree": 0}, "on_each_pair's_order": {"agree": 4, "disagree": 0, "too_close_to_tell": 2}, "mean_difference": 0.0975, "mean_absolute_difference_as_percent_of_the_mean_size": 4.8, "mean_absolute_difference_in_changes_between_members_as_percent_of_their_mean_size": 66.1}, "rev-vdW-DF2 against r²SCAN+rVV10": {"on_each_member's_sign": {"agree": 4, "disagree": 0}, "on_each_pair's_order": {"agree": 4, "disagree": 1, "too_close_to_tell": 1}, "mean_difference": -0.71, "mean_absolute_difference_as_percent_of_the_mean_size": 23.3, "mean_absolute_difference_in_changes_between_members_as_percent_of_their_mean_size": 171.6}, "ωB97M-V against r²SCAN+rVV10": {"on_each_member's_sign": {"agree": 2, "disagree": 0}, "on_each_pair's_order": {"agree": 1, "disagree": 0}, "mean_difference": 0.295, "mean_absolute_difference_as_percent_of_the_mean_size": 10.0, "mean_absolute_difference_in_changes_between_members_as_percent_of_their_mean_size": 65.0}, "RPBE against r²SCAN+rVV10": {"on_each_member's_sign": {"agree": 3, "disagree": 1}, "on_each_pair's_order": {"agree": 3, "disagree": 2, "too_close_to_tell": 1}, "mean_difference": -2.96, "mean_absolute_difference_as_percent_of_the_mean_size": 97.1, "mean_absolute_difference_in_changes_between_members_as_percent_of_their_mean_size": 195.1}}}, {"quantity": "the energy of the whole removal from this site, in eV", "methods_and_checks": ["A model of a step in thermal atomic layer etching. Materials and reagents are varied systematically, so this pair needn't be a known or workable etch. Each value is the energy of its equation's right side less the left, so a large positive one is a very unfavourable step. What isn't in square brackets is a gas. Each gas is the one written molecule, though some would condense or form dimers, as those of Al and Ga do strongly. Plane-wave PAW DFT, with no zero-point terms. Learned potentials proposed the structures, r²SCAN+rVV10 converged them, and any other method is a single point on those. RPBE has no dispersion term, so can put a state that dispersion binds, as it does a large adsorbed molecule, far too high. This sort missed our check against the temperatures at which chlorosilanes and TiCl₄ begin to etch fluoride powders, which tests only an order. Over 17 cases, the energy of an atom's whole removal from one flat face in r²SCAN+rVV10 put 28 of 38 like pairs (74%) in the measured order, where the mark was 75% and chance gives 50%. Those cases rest on seven slabs, and no other ligand or sort of surface was tested. With two or more ligands on the atom, one search alone can miss a far lower form. "], "members": [{"member": "CoCl₂", "note": "[surface] + 2 H(Me₂amd) → [vacancy] + Co(Me₂amd)₂ + 2 HCl. In r²SCAN+rVV10 another spin of Co(Me₂amd)₂ lies within 0.3 eV, which the other methods didn't calculate and may prefer. The Co ion's spin changes, on which methods differ much. HSE06-D3(BJ), RPBE and rev-vdW-DF2 are less sure here.", "r²SCAN+rVV10": 3.46, "HSE06-D3(BJ)": 3.98, "rev-vdW-DF2": 2.2, "RPBE": 1.56, "ωB97M-V": 4.07}, {"member": "MgCl₂", "note": "[surface] + 2 H(Me₂amd) → [vacancy] + Mg(Me₂amd)₂ + 2 HCl.", "r²SCAN+rVV10": 3.96, "HSE06-D3(BJ)": 4.08, "rev-vdW-DF2": 3.62, "RPBE": 2.77, "ωB97M-V": 4.04}, {"member": "MnCl₂", "note": "[surface] + 2 H(Me₂amd) → [vacancy] + Mn(Me₂amd)₂ + 2 HCl.", "r²SCAN+rVV10": 3.86, "HSE06-D3(BJ)": 4.09, "rev-vdW-DF2": 3.32, "RPBE": 2.38, "ωB97M-V": 4.13}, {"member": "NiCl₂", "note": "[surface] + 2 H(Me₂amd) → [vacancy] + Ni(Me₂amd)₂ + 2 HCl. The Ni ion's spin changes, on which methods differ much. RPBE and rev-vdW-DF2 are less sure here.", "r²SCAN+rVV10": 3.74, "HSE06-D3(BJ)": 3.87, "rev-vdW-DF2": 2.67, "RPBE": 1.91, "ωB97M-V": 3.99}], "agreement": {"margin": 0.03, "all methods but RPBE": {"on_each_member's_sign": {"agree": 4, "disagree": 0}, "on_each_pair's_order": {"agree": 3, "disagree": 2, "too_close_to_tell": 1}}, "all methods": {"on_each_member's_sign": {"agree": 4, "disagree": 0}, "on_each_pair's_order": {"agree": 3, "disagree": 2, "too_close_to_tell": 1}}, "HSE06-D3(BJ) against r²SCAN+rVV10": {"on_each_member's_sign": {"agree": 4, "disagree": 0}, "on_each_pair's_order": {"agree": 4, "disagree": 1, "too_close_to_tell": 1}, "mean_difference": 0.25, "mean_absolute_difference_as_percent_of_the_mean_size": 6.7, "mean_absolute_difference_in_changes_between_members_as_percent_of_their_mean_size": 80.2}, "rev-vdW-DF2 against r²SCAN+rVV10": {"on_each_member's_sign": {"agree": 4, "disagree": 0}, "on_each_pair's_order": {"agree": 6, "disagree": 0}, "mean_difference": -0.802, "mean_absolute_difference_as_percent_of_the_mean_size": 21.4, "mean_absolute_difference_in_changes_between_members_as_percent_of_their_mean_size": 203.1}, "ωB97M-V against r²SCAN+rVV10": {"on_each_member's_sign": {"agree": 4, "disagree": 0}, "on_each_pair's_order": {"agree": 3, "disagree": 2, "too_close_to_tell": 1}, "mean_difference": 0.303, "mean_absolute_difference_as_percent_of_the_mean_size": 8.1, "mean_absolute_difference_in_changes_between_members_as_percent_of_their_mean_size": 99.4}, "RPBE against r²SCAN+rVV10": {"on_each_member's_sign": {"agree": 4, "disagree": 0}, "on_each_pair's_order": {"agree": 6, "disagree": 0}, "mean_difference": -1.6, "mean_absolute_difference_as_percent_of_the_mean_size": 42.6, "mean_absolute_difference_in_changes_between_members_as_percent_of_their_mean_size": 153.1}}}, {"quantity": "the energy of the whole removal from the bulk crystal, in eV", "methods_and_checks": ["A model of a step in thermal atomic layer etching. Materials and reagents are varied systematically, so this pair needn't be a known or workable etch. Each value is the energy of its equation's right side less the left, so a large positive one is a very unfavourable step. What isn't in square brackets is a gas. Each gas is the one written molecule, though some would condense or form dimers, as those of Al and Ga do strongly. Plane-wave PAW DFT, with no zero-point terms. Learned potentials proposed the structures, r²SCAN+rVV10 converged them, and any other method is a single point on those. RPBE has no dispersion term, so can put a state that dispersion binds, as it does a large adsorbed molecule, far too high. This sort missed our check against the temperatures at which chlorosilanes and TiCl₄ begin to etch fluoride powders, which tests only an order. Over 17 cases, the energy of an atom's whole removal from one flat face in r²SCAN+rVV10 put 28 of 38 like pairs (74%) in the measured order, where the mark was 75% and chance gives 50%. Those cases rest on seven slabs, and no other ligand or sort of surface was tested. With two or more ligands on the atom, one search alone can miss a far lower form. "], "members": [{"member": "CoCl₂", "note": "[Co's share of the crystal] + 2 H(Me₂amd) → Co(Me₂amd)₂ + 2 HCl. In r²SCAN+rVV10 another spin of Co(Me₂amd)₂ lies within 0.3 eV, which the other methods didn't calculate and may prefer. The Co ion's spin changes, on which methods differ much.", "r²SCAN+rVV10": 2.92, "HSE06-D3(BJ)": 3.3, "rev-vdW-DF2": 1.96, "RPBE": 1.45, "ωB97M-V": 3.34}, {"member": "MgCl₂", "note": "[Mg's share of the crystal] + 2 H(Me₂amd) → Mg(Me₂amd)₂ + 2 HCl.", "r²SCAN+rVV10": 3.28, "HSE06-D3(BJ)": 3.39, "rev-vdW-DF2": 2.97, "RPBE": 2.31, "ωB97M-V": 3.35}, {"member": "MnCl₂", "note": "[Mn's share of the crystal] + 2 H(Me₂amd) → Mn(Me₂amd)₂ + 2 HCl.", "r²SCAN+rVV10": 3.35, "HSE06-D3(BJ)": 3.49, "rev-vdW-DF2": 2.91, "RPBE": 2.17, "ωB97M-V": 3.51}, {"member": "NiCl₂", "note": "[Ni's share of the crystal] + 2 H(Me₂amd) → Ni(Me₂amd)₂ + 2 HCl. The Ni ion's spin changes, on which methods differ much.", "r²SCAN+rVV10": 2.93, "HSE06-D3(BJ)": 3.13, "rev-vdW-DF2": 1.95, "RPBE": 1.41, "ωB97M-V": 3.14}], "agreement": {"margin": 0.03, "all methods but RPBE": {"on_each_member's_sign": {"agree": 4, "disagree": 0}, "on_each_pair's_order": {"agree": 3, "disagree": 1, "too_close_to_tell": 2}}, "all methods": {"on_each_member's_sign": {"agree": 4, "disagree": 0}, "on_each_pair's_order": {"agree": 3, "disagree": 1, "too_close_to_tell": 2}}, "HSE06-D3(BJ) against r²SCAN+rVV10": {"on_each_member's_sign": {"agree": 4, "disagree": 0}, "on_each_pair's_order": {"agree": 5, "disagree": 0, "too_close_to_tell": 1}, "mean_difference": 0.208, "mean_absolute_difference_as_percent_of_the_mean_size": 6.7, "mean_absolute_difference_in_changes_between_members_as_percent_of_their_mean_size": 53.0}, "rev-vdW-DF2 against r²SCAN+rVV10": {"on_each_member's_sign": {"agree": 4, "disagree": 0}, "on_each_pair's_order": {"agree": 4, "disagree": 1, "too_close_to_tell": 1}, "mean_difference": -0.672, "mean_absolute_difference_as_percent_of_the_mean_size": 21.6, "mean_absolute_difference_in_changes_between_members_as_percent_of_their_mean_size": 154.3}, "ωB97M-V against r²SCAN+rVV10": {"on_each_member's_sign": {"agree": 4, "disagree": 0}, "on_each_pair's_order": {"agree": 4, "disagree": 0, "too_close_to_tell": 2}, "mean_difference": 0.215, "mean_absolute_difference_as_percent_of_the_mean_size": 6.9, "mean_absolute_difference_in_changes_between_members_as_percent_of_their_mean_size": 67.1}, "RPBE against r²SCAN+rVV10": {"on_each_member's_sign": {"agree": 4, "disagree": 0}, "on_each_pair's_order": {"agree": 4, "disagree": 1, "too_close_to_tell": 1}, "mean_difference": -1.29, "mean_absolute_difference_as_percent_of_the_mean_size": 41.2, "mean_absolute_difference_in_changes_between_members_as_percent_of_their_mean_size": 118.3}}}]}